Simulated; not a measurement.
{"formula": "CeTaV2O6", "space_group": "R3", "property": "magnetic ground state among collinear orders", "method": {"name": "r²SCAN+U (U = 1 eV on Ce and 1 eV on V)", "program": "dft", "known_error": "On oxides and halides with a U in our tests, it told rightly whether a magnet has a net moment or is an antiferromagnet in 158 of 184, missed measured ordered moments by 0.3 μB on average, and gave an order to 10 of 11 that really have none."}, "notes": ["The moments are spins alone, and a site's is that within a sphere whose radius is about 0.4 of its atom's shortest bond.", "A label such as V1 counts that element's sites, in the structure's order.", "The values with spin–orbit coupling rest on a further run, with no atom moved and the spins started along c. All the others leave it out. A small change in Ce's spin doesn't show that the coupling matters little.", "The electrons with a U may settle in several states, and this is the lowest that a search found in this cell. The moment on Ce is the spin alone, without the orbital moment, which opposes the spin and is usually larger.", "In our tests on oxides, the gap in r²SCAN with a U missed measured ones by 0.5 eV on average, and was about as often too wide as too narrow."], "caution": "Some of these results are doubtful; see the notes after them.", "structure": {"cell": {"a": 5.426, "c": 14.6}, "sites": [["Ce", "3a", 0, 0, 0], ["Ta", "3a", 0, 0, 0.4832], ["V", "3a", 0, 0, 0.2825], ["V", "3a", 0, 0, 0.7876], ["O", "9b", 0.0053, 0.3455, 0.2076], ["O", "9b", 0.0457, 0.7485, 0.3855]], "relaxed_in": "r²SCAN+U (U = 1 eV on Ce and 1 eV on V)", "starting_structure": "a calculated one from the Alexandria database"}, "values": {"magnetic_order": "ferrimagnetic", "kind_of_order_is_decided_in_this_method": true, "net_moment_μB_per_formula_unit": 1.0, "magnetisation_T": 0.094, "site_moments_μB": {"Ce": 0.94, "V1": 2.14, "V2": -2.12}, "with_spin_orbit": {"sizes_of_spin_moments_μB": {"Ce": 0.93, "V": 2.13}, "net_spin_moment_μB_per_formula_unit": 0.99}, "without_it_on_the_same_k_points": {"sizes_of_spin_moments_μB": {"Ce": 0.94, "V": 2.13}, "net_spin_moment_μB_per_formula_unit": 1.0}, "list_of_orders": [{"order": "the ground state's order (spins opposed in all of the V1–V2 pairs at 3.92 Å, all at 4.02 Å and all of the Ce–V2 pairs at 3.12 Å)", "energy_meV_per_magnetic_atom": -11.9}, {"order": "spins opposed in all of the V1–V2 pairs at 3.92 Å, all at 4.02 Å and none of the Ce–V2 pairs at 3.12 Å", "energy_meV_per_magnetic_atom": -11.0}, {"order": "spins opposed in 2/3 of the V1–V2 pairs at 3.92 Å, 2/3 at 4.02 Å and all of the Ce–V2 pairs at 3.12 Å", "energy_meV_per_magnetic_atom": -8.9}, {"order": "parallel spins", "energy_meV_per_magnetic_atom": 0}, {"order": "Ce opposed to V (spins opposed in none of the V1–V2 pairs at 3.92 Å, none at 4.02 Å and all of the Ce–V2 pairs at 3.12 Å)", "energy_meV_per_magnetic_atom": 5.3}]}, "ground_state": {"method": "r²SCAN+U", "program": "dft", "energy_above_hull_meV_per_atom": 61}, "notes_on_the_results": {"notes": ["By their coarse meshes of k-points, the list's energies can be several meV off.", "V spins are opposed in all of the V1–V2 pairs at 3.92 Å and in all at 4.01 Å. The pairs of V spins that O bridges at over 140° are V–O–V at 4.01 Å (145°), all opposed.", "This is the lowest state found from 17 collinear starts. The list's distances and energies, per Ce or V atom, are from rougher runs with fewer k-points, on the structure relaxed from parallel spins. With the two compared states relaxed and with the full k-points, this state lies 13.0 meV per Ce or V atom below parallel spins. The list leaves out further states, from −8.8 up."]}}